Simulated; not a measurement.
{"title": "Selective deposition: binding and first reactions of H₂ [hydrogen] on bare Ru(10-10)", "notation": "A star marks what is bound to the surface.", "series": [{"series": "Selective deposition: H₂ [hydrogen] on each surface", "what_changes": "the surface"}, {"series": "Selective deposition: each co-reactant on bare Ru(10-10)", "what_changes": "the co-reactant"}], "method": {"slab": "The slab was cut from the bulk crystal, with 8 atomic layers. The lowest 4 are held at the bulk's places. For this record DFT relaxed all but the 32 held atoms of the slab's 64 (Ru₆₄), in a periodic cell of 10.79 by 10.07 Å at 122° (0.92 nm²) that is 22.5 Å high.", "dft": "Plane-wave PAW DFT, with a cutoff of 510 eV (around which the plane waves fade out), a 3×3 mesh of k-points centred on Γ, Gaussian smearing of 0.2 eV and a dipole correction. Each gas is one molecule in a box, at the same cutoff. Structures were converged on r²SCAN+rVV10's own forces, to 0.03 eV/Å unless a doubt says otherwise, by our optimiser, in which a learned potential only chooses the next point. Each energy is then a single point with a search for lower electronic states, magnetic ones included. That search keeps the slab's magnetic order. The values in optB88-vdW, rev-vdW-DF2 and RPBE are such single points on r²SCAN+rVV10's structures, and not those methods' own minima or saddles. RPBE has no dispersion term, so can put a state that dispersion binds, as it does a large adsorbed molecule, far too high.", "search_for_poses": "Poses of the whole molecule were proposed by the learned potential PET-MAD-S 1.6.0 and another learned potential, from 208 starts and by brief heating. DFT relaxed 7 of the lowest. The bound state is the lowest that stayed whole, of those and of the reactions' own starts, and a lower one may exist.", "search_for_reactions": "The sorts of reaction were chosen by rule, from the molecule's groups and the face's sites. Each was searched with the potential PET-MAD (PET-MAD-S 1.6, learned from r²SCAN without spin), with D3(BJ) added, from many docked starts at a few sites of each kind and from the lowest poses, by climbing from half-made bonds and by driving them. DFT followed the likeliest paths of the likeliest sorts, going by their tops and by how firmly their products are held. A product is its own path's, and a lower one may lie at another site. No barrier was searched for between the gas, the bound state and a path's own start. A lower path, or another reaction altogether, may exist.", "states": "All of these are r²SCAN+rVV10's, unless a key names another method. An atom's number is its place in the cell, and a bonded neighbour is any atom within about 1.3 times the sum of the covalent radii, which at a saddle can be a mere contact. Energies count from the surface before the step, with any arriving gas far away. An imaginary wavenumber is from DFT's curvature along a direction that the optimiser's model gave, so its size is a lower limit. Atoms' moments are Hirshfeld's. Where a molecule has no bound empty level, its LUMO is a state of its box. A d band's centre is taken from 10 eV below the Fermi level to 5 eV above. The dipole is the whole cell's, and is positive where its positive end is on top. Positions are those of the molecule and the atoms that hold it, with the vacuum along +z."}, "known_errors": ["This method's transition states missed our check against measurements: r²SCAN+rVV10 put 18 of 19, mostly of small molecules on silicon and metals, lower against the gas than experiments do, and was off by 0.38 eV on average (76% of their mean size, or 3.7 decades in a rate at 250 °C), and rev-vdW-DF2 by 0.30 eV (59%). A second check judged r²SCAN+rVV10's mean errors by pass marks that we fixed beforehand. Its measurements are mostly of small molecules, and its desorptions mostly of weakly bound ones, near 200 K. The 55 free-energy barriers to desorption from metals were 22% off, mostly too high, which passes, but is no better than guessing one value for all (rev-vdW-DF2 was 30% off, mostly too low, and misses). Without Au and Ag r²SCAN+rVV10's error is 32%, which would miss. The 31 on bare oxides and graphite were 18% off, which passes (rev-vdW-DF2 was 29% off, and misses). The 20 prefactors of desorption were 1.5 decades off, mostly too high, which only just passes, but is no better than guessing one value for all. The 16 free-energy barriers to a first reaction on metals were 26% off, mostly too low, which misses (rev-vdW-DF2 was 26% off, mostly too low, and misses). The 14 free-energy barriers to a layer's decomposition on metals were 51% off, mostly too high, which misses, and is no better than guessing one value for all (rev-vdW-DF2 was 50% off, and misses). The worst was four times too high, in a perfect layer that left its fragments no free site, and 3 more layers gave no value. The 10 chances that a precursor reacts at a collision were 4.2 decades off, too high in 8, which misses, and is no better than guessing one value for all (rev-vdW-DF2 was 4.0 decades off, too high in 8, and misses). About half of those references are our estimates from the dose that saturates a face, whereas the calculation is for its best site. The 12 chances that H₂ or CH₄ reacts at a collision with a metal were 1.6 decades off, too high in 12, which passes (rev-vdW-DF2 was 1.0 decades off, too high in 10, and passes). The 43 full layers' densities were 27% off, which misses. On metals the outcome was right for 42 of 43 molecules that react on heating, and 18 of 27 that leave whole, which misses. Another 5 of its slowest cases hadn't ended. No rate was checked for a precursor of Mo, Ru or Hf, on a native oxide, or for any precursor on a layer.", "In r²SCAN+rVV10, 39 bound states moved by 0.02 eV on average (1% of the binding), and by 0.2 eV at most. The tops of 34 fastest reactions moved by 0.11 eV (11% of the barrier): four were lower by 0.1 to 0.5 eV, and three were higher, the worst by 0.8 and 1.2 eV. Once a slower reaction's top fell by 0.5 eV, which made it the fastest. Both searches share their potentials and their rules for sites, so they can miss the same path.", "Outside the rates, energies are electronic ones, extrapolated to no smearing, with no zero-point, thermal or entropy terms and no spin–orbit coupling. They hold for this slab and coverage, and the slab's size wasn't varied for this case.", "The face is one ideal slab, without steps, defects or impurities other than any that its description names, and it carries one such molecule in each cell.", "These are calculated steps on ideal slabs, and no forecast of whether or where a film grows, even where the methods agree. A rule that we built on such steps called 22 of 50 published cases of selective deposition rightly (44%), where always saying “no selectivity” gets 25."], "doubts": ["Some of these results are doubtful; see the notes after them."], "binding": {"value": {"quantity": "adsorption energy, which is negative where it binds. With its sign turned it's the barrier to desorption, if none lies in the way of adsorption", "eV": {"r²SCAN+rVV10": -0.73, "optB88-vdW": -0.52, "rev-vdW-DF2": -0.59, "RPBE": -0.36}, "agreement": "The slab's 3 methods with dispersion agree on the sign, and span 0.21 eV, or 29% of r²SCAN+rVV10's value. RPBE, without dispersion, has the same sign as r²SCAN+rVV10."}, "relaxed_poses_above_the_lowest_in_r²SCAN+rVV10_eV": "0.00 (it reacted), 0.39, 0.39, 0.39, 0.39, 0.39, 0.39. These are the relaxations' own energies, before any search for a lower magnetic state.", "held_by": "2 bonds between its H and the face's Ru", "shortest_distances_Å": {"its H to the face's Ru": 1.72}, "its_most_stretched_bond": "H–H, by 25%", "states": {"the surface alone": {"bonded_neighbours_Å": {"Ru62": "8 Ru at 2.60 to 2.70"}, "bader_charges_e": {"Ru62": -0.05}, "moments_muB": {"cell": 0.0, "Ru62": -0.77}, "work_function_eV": 4.86, "d_band_centres_from_the_fermi_level_eV": {"Ru62": -1.68}, "cell's_moment_by_method_muB": {"r²SCAN+rVV10": 0.0, "rev-vdW-DF2": 0.0, "optB88-vdW": 0.0, "RPBE": 0.0}, "dipole_e_Å": 0.01}, "the free molecule": {"bonded_neighbours_Å": {"H65": "H66 0.74", "H66": "H65 0.74"}, "bader_charges_e": {"H65": 0.0, "H66": 0.0}, "homo_lumo_gap_eV": {"r²SCAN+rVV10": 10.91}}, "the bound molecule": {"bonded_neighbours_Å": {"Ru62": "H66 1.72, H65 1.72, 8 Ru at 2.62 to 2.71", "H65": "H66 0.93, Ru62 1.72", "H66": "H65 0.93, Ru62 1.72"}, "bader_charges_e": {"Ru62": 0.01, "H65": -0.04, "H66": -0.04, "sum over the atoms from the gas": -0.08}, "moments_muB": {"cell": 0.96, "Ru62": -0.19, "H65": 0.0, "H66": 0.0}, "work_function_eV": 4.73, "dipole_e_Å": 0.08}}, "vibrations": {"method": "r²SCAN+rVV10, harmonic, with imaginary wavenumbers written as negative", "moving_atoms": "H2", "zero_point_energy_less_the_reactants_eV": 0.07, "wavenumbers_per_cm": [2238, 1794, 827, 241, 227, 207]}, "positions_Å": "Ru62 2.70 3.19 13.77; H65 2.22 3.18 15.42; H66 3.15 3.21 15.42"}, "notes_on_the_binding": ["In optB88-vdW the atoms' moments differ much from r²SCAN+rVV10's in the surface alone and the bound molecule.", "In rev-vdW-DF2 the atoms' moments differ much from r²SCAN+rVV10's in the surface alone and the bound molecule.", "In RPBE the atoms' moments differ much from r²SCAN+rVV10's in the surface alone and the bound molecule."], "reactions": [{"sort": "scission of its H–H bond", "equation": "H₂ → H* + H*", "reacting_bonds": {"where_the_path's_search_began": "over one Ru atom", "bonds_to_break": ["H66–H65"], "pairs_that_the_search_drew_together": ["H65–Ru62", "H66–Ru62"]}, "outcome": "No barrier was found along this path. DFT followed it downhill to the reacted state. It starts 0.73 eV below the reactants apart, with the gas's nearest atom 1.7 Å from one of the surface's. That took a rough scan of the bonds' lengths out of a shallow minimum, which rose by no more than 0.02 eV.", "values": [{"quantity": "reaction energy with all the products on the surface, from the reactants apart", "eV": {"r²SCAN+rVV10": -1.25, "optB88-vdW": -1.02, "rev-vdW-DF2": -1.09, "RPBE": -0.83}, "agreement": "The slab's 3 methods with dispersion agree on the sign, and span 0.23 eV, or 18% of r²SCAN+rVV10's value. RPBE, without dispersion, has the same sign as r²SCAN+rVV10."}], "notes": ["In optB88-vdW the atoms' moments differ much from r²SCAN+rVV10's in the surface before the step, the path's start and the path's end.", "In rev-vdW-DF2 the atoms' moments differ much from r²SCAN+rVV10's in the surface before the step, the path's start and the path's end.", "In RPBE the atoms' moments differ much from r²SCAN+rVV10's in the surface before the step, the path's start and the path's end."], "states": [{"state": "the path's start", "is": "a minimum", "energy_eV": -0.73, "lengths_Å": {"H66–H65": 0.93, "H65–Ru62": 1.72, "H66–Ru62": 1.72}, "bonded_neighbours_Å": {"Ru62": "H66 1.72, H65 1.72, 8 Ru at 2.62 to 2.71", "H65": "H66 0.93, Ru62 1.72", "H66": "H65 0.93, Ru62 1.72"}, "bader_charges_e": {"Ru62": 0.01, "H65": -0.04, "H66": -0.04, "sum over the atoms from the gas": -0.08}, "moments_muB": {"cell": 0.96, "Ru62": -0.19, "H65": 0.0, "H66": 0.0}, "work_function_eV": 4.73, "dipole_e_Å": 0.08}, {"state": "the path's end", "is": "a minimum", "energy_eV": -1.25, "lengths_Å": {"H66–H65": 2.67, "H65–Ru62": 1.79, "H66–Ru62": 1.79}, "bonded_neighbours_Å": {"Ru62": "H65 1.79, H66 1.79, 8 Ru at 2.63 to 2.68", "H65": "Ru62 1.79, Ru64 1.82", "H66": "Ru62 1.79, Ru60 1.82"}, "bader_charges_e": {"Ru62": 0.15, "H65": -0.26, "H66": -0.26, "sum over the atoms from the gas": -0.52}, "moments_muB": {"cell": 0.15, "Ru62": -0.42, "H65": 0.01, "H66": 0.01}, "work_function_eV": 5.04, "dipole_e_Å": -0.08, "other_bonds_since_the_reactants": "Ru60–H66 and Ru64–H65 formed"}], "positions_Å": {"the path's end": "Ru60 0.02 3.19 13.73; Ru62 2.70 3.19 13.77; Ru64 5.38 3.19 13.73; H65 4.03 3.17 14.96; H66 1.36 3.18 14.96"}}], "rates": {"about": "Rates are by transition-state theory, from each named method's energies on r²SCAN+rVV10's structures, with a value for each temperature. The spread is the range of the methods' logarithms. rev-vdW-DF2 and optB88-vdW are close kin, so their agreement shows little. Gases are ideal, with their translation, rigid rotation, symmetry number and spin. Calculated vibrations are r²SCAN+rVV10's harmonic ones, of the whole molecule and of the surface's light atoms that it engages. A small imaginary one counts as real, and any under 50 cm⁻¹ is raised to that. Every site is taken to cover 0.2 nm², to match the calculated one, to ignore its neighbours and to trap each molecule that strikes it while it's empty. Desorption follows from that by detailed balance. “At once” marks a constant over kT/h, about 10¹³ s⁻¹, where this theory fails and no spread is given. A reaction's rate is how fast an unreacted site is converted for good, if that were its only reaction. A product can fall back until its by-product leaves, or until a further step uses it up, which is assumed to take a second. Only the time that a site spends unreacted is counted, so a rate can exceed that step's. A reaction with no barrier, whose product lies below the bound molecule, is taken straight from the gas, with no wait as that molecule, so its rate is an upper limit. An H atom that splits off an arriving molecule on a metal is assumed not to return. The rate includes the wait for a molecule, so it can't exceed the collisions, and methods that all reach that limit may still differ on the barrier. Tunnelling, other conformers and a weakly bound molecule's free gliding are left out, so the spread isn't the whole error. These are single steps on an ideal face, and not rates of growth.", "celsius": [150, 250, 350, 450], "gas_pressure_Pa": 10, "log10_collisions_with_a_site_per_second": [5.3, 5.2, 5.2, 5.1], "the_whole_molecule": {"vibrations": "calculated", "entropy_of_adsorption_J_per_mol_K_at_250_C_and_1_bar": -106, "desorption": {"log10_prefactor_per_second_at_250_C": 14.5, "arrhenius_activation_energy_eV_at_250_C": {"r²SCAN+rVV10": 0.69, "rev-vdW-DF2": 0.54, "optB88-vdW": 0.47}, "log10_rate_constant_per_second": {"r²SCAN+rVV10": [6.3, 7.9, 9.0, 9.7], "rev-vdW-DF2": [8.0, 9.3, 10.1, 10.7], "optB88-vdW": [8.9, 10.0, 10.7, 11.2], "spread": [2.6, 2.1, 1.7, 1.5]}}, "log10_share_of_sites_taken_if_it_did_not_react": {"r²SCAN+rVV10": [-1.1, -2.7, -3.8, -4.6], "rev-vdW-DF2": [-2.8, -4.1, -4.9, -5.6], "optB88-vdW": [-3.6, -4.8, -5.5, -6.1], "spread": [2.5, 2.1, 1.7, 1.5]}}, "reactions": [{"equation": "H₂ → H* + H*", "note": "No barrier was found on the path to its product. By r²SCAN+rVV10 at 250 °C its H could return within a second, so its rate holds only if that H is carried off.", "vibrations": "calculated", "log10_chance_that_a_colliding_molecule_reacts_before_it_leaves": {"r²SCAN+rVV10": [0.0, 0.0, 0.0, 0.0], "rev-vdW-DF2": [0.0, 0.0, 0.0, 0.0], "optB88-vdW": [0.0, 0.0, 0.0, 0.0], "spread": [0.0, 0.0, 0.0, 0.0]}, "log10_rate_per_site_per_second": {"r²SCAN+rVV10": [5.3, 5.2, 5.2, 5.1], "rev-vdW-DF2": [5.3, 5.2, 5.2, 5.1], "optB88-vdW": [5.3, 5.2, 5.2, 5.1], "spread": [0.0, 0.0, 0.0, 0.0]}}]}, "notes_on_the_results": {"doubts": ["In r²SCAN+rVV10 this slab is slightly lower with weak magnetic moments, which are probably an artefact of the functional.", "The bound molecule has a bond far longer than in the gas (H–H, by 25%), so it's only loosely called whole."]}, "run_times": ["placing of the adsorbate's starts, by geometry alone: 2 s on 4 vCPUs (AMD EPYC).", "relaxations with a learned potential, and not DFT, 2 runs (66 atoms): 1 to 15 s each on one shared H100.", "anneals by molecular dynamics, and relaxations with a learned potential, and not DFT, 2 runs (66 atoms): 66 to 83 s each on one shared H100.", "search for poses with the learned potential PET-MAD-S 1.6.0 and D3 (66 atoms): 515 s on 16 vCPUs (AMD EPYC).", "r²SCAN+rVV10 relaxation, with the learned potential PET-MAD choosing the steps, 10 runs (64 to 66 atoms): 281 to 4,117 s each on 16 vCPUs (AMD EPYC, Intel Xeon).", "r²SCAN+rVV10 single point, with a search for lower electronic states, 7 runs (64 to 66 atoms): 433 to 2,366 s each on 16 vCPUs (AMD EPYC, Intel Xeon).", "r²SCAN+rVV10 relaxation of a molecule in the DFT code, with the learned potential PET-MAD choosing the steps (2 atoms): 15 s on 8 vCPUs (AMD EPYC).", "r²SCAN+rVV10 single point of a molecule in the DFT code, with a search for lower electronic states (2 atoms): 15 s on 8 vCPUs (AMD EPYC).", "search for the step's paths with the learned potential PET-MAD and D3(BJ) (66 atoms): 638 s on 16 vCPUs (AMD EPYC).", "r²SCAN+rVV10 search for saddles and their ends in the DFT code, with the learned potential PET-MAD choosing the steps (66 atoms): 6,292 s on 32 vCPUs (Intel Xeon).", "rev-vdW-DF2 single point of a molecule in the DFT code, with a search for lower electronic states (2 atoms): 9 s on 8 vCPUs (AMD EPYC).", "optB88-vdW single point of a molecule in the DFT code, with a search for lower electronic states (2 atoms): 10 s on 8 vCPUs (AMD EPYC).", "RPBE single point of a molecule in the DFT code, with a search for lower electronic states (2 atoms): 5 s on 8 vCPUs (AMD EPYC).", "rev-vdW-DF2 single point, with a search for lower electronic states, 2 runs (64 to 66 atoms): 208 to 449 s each on 16 vCPUs (AMD EPYC, Intel Xeon).", "optB88-vdW single point, with a search for lower electronic states, 2 runs (64 to 66 atoms): 220 to 484 s each on 16 vCPUs (AMD EPYC, Intel Xeon).", "RPBE single point, with a search for lower electronic states, 2 runs (64 to 66 atoms): 202 to 256 s each on 16 vCPUs (AMD EPYC).", "rev-vdW-DF2 single points on 2 structures in the DFT code, with a search for lower electronic states (66 atoms): 407 s on 16 vCPUs (AMD EPYC).", "optB88-vdW single points on 2 structures in the DFT code, with a search for lower electronic states (66 atoms): 423 s on 16 vCPUs (AMD EPYC).", "RPBE single points on 2 structures in the DFT code, with a search for lower electronic states (66 atoms): 1,384 s on 16 vCPUs (Intel Xeon).", "r²SCAN+rVV10 force constants by finite differences in the DFT code, 2 runs (66 atoms): 1,220 to 2,008 s each on 16 vCPUs (Intel Xeon).", "r²SCAN+rVV10 force constants by finite differences in the DFT code (2 atoms): 29 s on 8 vCPUs (AMD EPYC)."]}